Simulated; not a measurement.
{"formula": "WSb3(PO4)6", "space_group": "R3", "property": "Mössbauer parameters", "of": {"nucleus": "121Sb"}, "method": {"name": "r²SCAN", "program": "dft", "known_error": "In our tests its isomer shifts missed 16 measured ones by 0.5 mm/s on average, and its quadrupole couplings missed 83 measured ones of various elements, three of them Sb's, by 10% in the median."}, "notes": ["The parameters are for atoms at rest. Velocities are for the γ ray of 37.13 keV. They are calculated without the U, on the structure and in the magnetic order that r²SCAN+U gave. The coupling is eQVzz, for the ground level's tabulated quadrupole moment Q of −543 mb (Stone, IAEA, INDC(NDS)-0833, 2021). A site's number counts its element's sites in the structure's order.", "The hyperfine field rests on the calculated magnetic order, leaves out its orbital and dipolar parts, and isn't given as a value. At Sb in Pd₂MnSb it was 15% too large (Phys. Rev. C 13, OSTI 7362589).", "The isomer shift is against InSb, from the density at the nucleus by a straight line that is fitted to the measured shifts of 16 sites. In our tests that line put InSb itself at +0.47 mm/s, and not at zero. How well it ranks similar crystals hasn't been tested.", "Spin–orbit coupling is left out, which can move the gradients at and beside W and Sb. In our tests it moved some heavy elements' by next to nothing, and Bi's in Bi₂Se₃ by over half.", "The gradients are those of the magnetic state, whose order, uneven filling of the orbitals or slight distortion can give a site a gradient or an asymmetry that the structure's symmetry forbids.", "The remaining notes are on the crystal's structure and ground state.", "r²SCAN+U can choose the wrong magnetic order, or give one to a crystal that really has none."], "caution": "The crystal's structure or ground state is in some doubt; see the notes after the results.", "values": {"sites": {"Sb1": {"isomer_shift_mm_per_s": 10.07, "quadrupole_coupling_mm_per_s": -0.27, "Vzz_1e21_V_per_m2": 0.61, "asymmetry": 0, "Vzz_axis": "along c", "contact_hyperfine_field_T": null}, "Sb2": {"isomer_shift_mm_per_s": -2.3, "quadrupole_coupling_mm_per_s": 2.43, "Vzz_1e21_V_per_m2": -5.54, "asymmetry": 0, "Vzz_axis": "along c", "contact_hyperfine_field_T": null}, "Sb3": {"isomer_shift_mm_per_s": -13.16, "quadrupole_coupling_mm_per_s": 0.76, "Vzz_1e21_V_per_m2": -1.74, "asymmetry": 0, "Vzz_axis": "along c", "contact_hyperfine_field_T": null}}, "mean_isomer_shift_mm_per_s": -1.8}, "structure": {"cell": {"a": 8.549, "c": 22.834}, "sites": [["W", "3a", 0, 0, 0.0006], ["Sb", "3a", 0, 0, 0.2083], ["Sb", "3a", 0, 0, 0.4939], ["Sb", "3a", 0, 0, 0.7075], ["P", "9b", 0.0131, 0.2836, 0.1037], ["P", "9b", 0.039, 0.6699, 0.2661], ["O", "9b", 0.0069, 0.1873, 0.4364], ["O", "9b", 0.0488, 0.8074, 0.5424], ["O", "9b", 0.0506, 0.2092, 0.1604], ["O", "9b", 0.0678, 0.2031, 0.0508], ["O", "9b", 0.0793, 0.5143, 0.4308], ["O", "9b", 0.1717, 0.7123, 0.9233], ["O", "9b", 0.179, 0.7175, 0.6224], ["O", "9b", 0.1827, 0.7501, 0.3124]], "relaxed_in": "r²SCAN+U (U = 3 eV on W)", "starting_structure": "a calculated one from the Alexandria database"}, "ground_state": {"method": "r²SCAN+U", "program": "dft", "energy_above_hull_meV_per_atom": 45, "magnetic_order": "ferromagnetic", "kind_of_order_is_decided_in_this_method": false}, "notes_on_the_results": {"notes": ["At Sb1 the calculation gives a contact hyperfine field of −0.8 T, counted as positive along the crystal's net spin moment.", "At Sb2 the calculation gives a contact hyperfine field of +839.1 T, counted as positive along the crystal's net spin moment.", "At Sb3 the calculation gives a contact hyperfine field of zero.", "By Löwdin's projections, Sb1's valence shell holds 0.90 s and 1.65 p electrons, of which the p orbital along the axis of Vzz holds 0.55 electrons, and the two across it 0.55 each on average; Sb2's valence shell holds 1.44 s and 1.57 p electrons, of which the p orbital along the axis of Vzz holds 0.55 electrons, and the two across it 0.51 each on average; Sb3's valence shell holds 1.93 s and 1.40 p electrons, of which the p orbital along the axis of Vzz holds 0.48 electrons, and the two across it 0.46 each on average. These counts move charge from anions to cations, so they compare only between sites with like neighbours, and to about 0.03 electron. In our tests an imbalance of under 0.2 electron followed the gradient poorly. In a few test crystals an s electron was worth about −19 mm/s of shift, and a p electron +1.", "The remaining notes are on the crystal's structure and ground state.", "Started from a learned potential's guess instead, DFT relaxes the crystal into another form, with space group P1 and 13.77 Å³ per atom, which is 23 meV per atom lower, and which the energy above the hull doesn't count.", "The magnetic order is undecided, since the lowest states are too close to rank with confidence. The spins lie 8.5 Å or more apart and hardly couple, so they would be paramagnetic at all but the lowest temperatures.", "The gap depends on the order: in r²SCAN+U and on the same k-points, another state, with opposed spins and no net moment, has a gap that is 0.07 eV wider.", "Where a spin is spread over several atoms, as here, the gap in r²SCAN+U was mostly from a tenth to nearly all of HSE06's in our tests."]}, "run_times": {"this_property": ["r²SCAN single point, 2 runs (34 atoms, spin-polarised): 11 s (25 k-points) and 28 s (98 k-points) on 16 vCPUs (AMD EPYC).", "r²SCAN single point with electric field gradients (34 atoms, 98 k-points, spin-polarised): 71 s on 16 vCPUs (AMD EPYC).", "r²SCAN single point (34 atoms, 98 k-points, spin-polarised): 95 s on 16 vCPUs (AMD EPYC).", "Together these used 55 vCPU-minutes."]}}